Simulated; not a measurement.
{"formula": "YScO3", "space_group": "Imma", "property": "electronic permittivity and Born charges", "method": {"name": "HSE06 perturbation theory, with the ions held, on the structure from r²SCAN", "program": "dft", "known_error": "In our tests of HSE06 on 19 crystals without moments, the electronic permittivity was typically 2% from the measured one, and at worst 35% too low."}, "notes": ["The indices and the reflectance, at normal incidence, hold well below the gap and above the vibrations, and the polarisability is by Clausius and Mossotti's relation. A single permittivity is a mean over directions, and the single index and the reflectance follow from the mean electronic permittivity. The principal indices are listed lowest first, and the birefringence is their spread.", "Tensors have x along a and y in the plane of a and b, and a Born tensor is that of the atom at its site's listed position, with a row for each direction of the field. An element's sites are numbered in the structure's order.", "The remaining notes are on the crystal's structure and ground state.", "The gap in r²SCAN is typically 20 to 30% too narrow, by our tests."], "caution": "Some of these results are doubtful; see the notes after them.", "structure": {"cell": {"a": 5.605, "b": 8.101, "c": 5.509}, "sites": [["Y", "4e", 0, 0.25, 0.4657], ["Sc", "4a", 0, 0, 0], ["O", "4e", 0, 0.25, 0.8648], ["O", "8g", 0.25, 0.0775, 0.25]], "relaxed_in": "r²SCAN", "starting_structure": "a calculated one from the Alexandria database"}, "values": {"electronic_permittivity": 4.06, "refractive_index": 2.02, "principal_refractive_indices": [1.991, 2.012, 2.042], "birefringence": 0.051, "reflectance_below_the_gap": 0.113, "electronic_polarisability_Å3_per_formula_unit": 7.54, "electronic_permittivity_tensor": [[4.05, 0, 0], [0, 3.96, 0], [0, 0, 4.17]], "born_charges_e": [{"site": "Y", "mean": 3.77, "tensor": [[3.87, 0, 0], [0, 3.27, 0], [0, 0, 4.16]]}, {"site": "Sc", "mean": 3.85, "tensor": [[3.66, 0, 0], [0, 4.04, 0.25], [0, 0.27, 3.86]]}, {"site": "O1", "mean": -2.54, "tensor": [[-1.86, 0, 0], [0, -2.98, 0], [0, 0, -2.78]]}, {"site": "O2", "mean": -2.54, "tensor": [[-2.84, 0, -0.44], [0, -2.17, 0], [-0.41, 0, -2.62]]}]}, "ground_state": {"method": "r²SCAN", "program": "dft", "energy_above_hull_meV_per_atom": 83, "magnetic_order": "none"}, "notes_on_the_results": {"notes": ["The structure's stability wasn't tested in HSE06. In r²SCAN a vibration at Γ is imaginary, at 101i cm⁻¹.", "The remaining notes are on the crystal's structure and ground state.", "Another structure of this formula, one from the Materials Project in space group Pnma, lies 67 meV per atom below the crystal."]}, "run_times": {"this_property": ["HSE06 single point (10 atoms, 3×3×3 k-mesh): 8 s on 16 vCPUs (AMD EPYC).", "HSE06 DFPT permittivity and Born charges with their ground state (10 atoms, 3×3×3 k-mesh, 4×4×4 k-mesh for the field's response in a reduced basis, 288-point k-mesh for the sum of the electric susceptibility, 3×3×3 k-mesh for the exact exchange in that response): 12 min on 16 vCPUs (AMD EPYC).", "Together these used 3.3 vCPU-hours."]}}